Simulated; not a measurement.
{"formula": "Sr2AuGeSi2", "space_group": "Fmmm", "property": "Mössbauer parameters", "of": {"nucleus": "197Au"}, "method": {"name": "r²SCAN", "program": "dft", "known_error": "Those of linear gold(I) were 11 to 38% too small, and those of square-planar gold(III) up to 1.9 mm/s off, most of all where the measured one is near zero."}, "notes": ["Spin–orbit coupling is left out, which can move the gradients at and beside Au. In our tests it moved some heavy elements' by next to nothing, and Bi's in Bi₂Se₃ by over half.", "The line was fitted to shifts from −1.47 to +2.45 mm/s, so one outside that range may be further off."], "structure": {"cell": {"a": 8.455, "b": 9.328, "c": 14.628}, "sites": [["Sr", "8f", 0.25, 0.25, 0.25], ["Sr", "8h", 0, 0.2466, 0], ["Au", "8i", 0, 0, 0.3388], ["Ge", "8i", 0, 0, 0.1634], ["Si", "16n", 0.2486, 0, 0.0804]], "relaxed_in": "r²SCAN", "starting_structure": "a calculated one from the Open Quantum Materials Database"}, "values": {"sites": {"Au": {"isomer_shift_mm_per_s": null, "quadrupole_splitting_mm_per_s": 3.9, "Vzz_1e21_V_per_m2": 35.9, "asymmetry": 0.37, "Vzz_axis": "along b"}}}, "ground_state": {"method": "r²SCAN", "program": "dft", "energy_above_hull_meV_per_atom": 0, "magnetic_order": "none"}, "notes_on_the_results": {"notes": ["The parameters are for atoms at rest. Velocities are for the γ ray of 77.3 keV. The splitting has the sign of eQVzz, for the ground level's tabulated quadrupole moment Q of +547 mb (Stone, IAEA, INDC(NDS)-0833, 2021).", "At Au the isomer shift comes out as +3.81 mm/s.", "By Löwdin's projections in the DFT code, Au's d orbitals hold 9.58 electrons, and dxy + dx²−y² − (dxz + dyz)/2 − dz² is −0.07, with z along the axis of Vzz. These counts move charge from anions to cations, so they compare only between sites with like neighbours, and to about 0.03 electron. A positive imbalance makes Vzz more positive, but uneven p orbitals, which aren't counted, often outweigh it.", "The isomer shift is against a source in Pt, from the density at the nucleus by a straight line that is fitted to the measured shifts of 12 sites. It misses those by nearly a fifth of their range, so the shift isn't given as a value."]}, "run_times": {"this_property": ["r²SCAN single point with electric field gradients (12 atoms, 720 k-points): 96 s on 4 vCPUs (Intel Xeon).", "r²SCAN single point with electric field gradients on a coarser k-mesh as a check (12 atoms, 360 k-points): 21 s on 4 vCPUs (Intel Xeon).", "r²SCAN single point (12 atoms, 360 k-points): 13 s on 16 vCPUs (Intel Xeon).", "Together these used 11 vCPU-minutes."]}}